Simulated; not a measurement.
{"formula": "GaSe", "space_group": "C2/m", "property": "point defect", "of": {"defect": "P on Se's site", "site": ["Se", "4i", 0.3438, 0, 0.3202]}, "method": {"name": "HSE06 supercell at one k-point, with the atoms held where r²SCAN+rVV10 left them after a search in PBEsol, and corrected for its size", "program": "VASP 6.6.1, with our DFT code for the band gap and the permittivities, and pydefect 0.10.1 for the correction"}, "notes": ["Only the nearest neighbours are listed, so longer bonds may be left out.", "The remaining notes are on the crystal's structure and ground state.", "The gap in r²SCAN+rVV10 is typically 20 to 30% too narrow, by our tests."], "caution": "Some of these results are doubtful; see the notes after them.", "structure": {"cell": {"a": 16.601, "b": 3.757, "c": 9.818, "beta": 104.74}, "sites": [["Ga", "4i", 0.0665, 0, 0.0876], ["Ga", "4i", 0.2539, 0, 0.699], ["Ga", "4i", 0.3623, 0, 0.5754], ["Se", "4i", 0.0441, 0, 0.3296], ["Se", "4i", 0.3438, 0, 0.3202], ["Se", "4i", 0.3423, 0, 0.9418]], "relaxed_in": "r²SCAN+rVV10", "starting_structure": "a calculated one from the Alexandria database"}, "values": {"host_band_gap_eV": 2.15, "stable_charges": [0, -1], "further_charges_may_be_stable": true, "transition_levels": [{"charges": "0/-1", "above_valence_band_eV": 0.48, "below_conduction_band_eV": 1.68}]}, "ground_state": {"method": "r²SCAN+rVV10", "program": "our DFT code", "energy_above_hull_meV_per_atom": 17, "magnetic_order": "none"}, "notes_on_the_results": {"notes": ["Charges from +1 to −1 were calculated, in a supercell of 48 atoms whose images lie 10.0 Å apart. There, at one mean-value k-point, away from Γ, VASP relaxed eleven defect structures with PBEsol, and then, with r²SCAN+rVV10, the best at each charge that the defect held. A relaxation stops, often at its first step in the second functional, once it is predicted to gain under 4 meV more in the first or 8 meV in the second, and that gain is counted. One that runs out of steps may have up to 50 meV left. The size correction (after Kumagai and Oba) uses a static permittivity of 6.2 to 11.2 by axis. Of three sites it is on the one that is lowest at a charge of −1, by 0.12 and 0.13 eV in PBEsol. Its other charges were started only there, and on another site its levels may differ.", "VASP then ran HSE06 on three of the defect's structures and on the perfect cell, with the atoms held. Those are the states that were stable in r²SCAN or might become so, and the hybrid hasn't tested any other charge. The valence-band top is the perfect cell's highest level, moved by r²SCAN's step from its k-point to the true top, and the gap of 2.2 eV is HSE06's by our DFT code.", "A charge of +1 isn't counted, since its last carriers may belong to the host, and stay near the defect only in so small a cell. But it may be a real state of the defect.", "As the Fermi level rises through the gap, the defect's charge seems to go from +1 to 0, then −1. (+1/0) isn't settled, and came out 0.01 eV above the valence-band top and 2.14 eV below the conduction-band bottom. (0/−1) lies 0.48 eV above the valence-band top and 1.68 eV below the conduction-band bottom.", "Counting from the valence-band top, the study from r²SCAN+rVV10's energies, in the same gap, has (0/−1) at 0.48 eV.", "At a charge of −1, it has 3 Ga at 2.33 Å, where Se had 3 Ga at 2.45 Å. At a charge of 0, with one unpaired electron and 37% of the atoms' spin on one P, it has 3 Ga at 2.32 Å, where Se had 3 Ga at 2.45 Å. At a charge of +1, it has 3 Ga at 2.30 Å, where Se had 3 Ga at 2.45 Å, and lies 0.4 Å off the site.", "The remaining notes are on the crystal's structure and ground state.", "The crystal lies 17 meV per atom above another structure of this formula, a measured one (COD 2105478) in space group P-6m2."], "on_the_method": {"known_error": "Only two deep acceptors' levels were checked, which were 0.06 and 0.13 eV deeper than measured."}}, "run_times": {"this_property": ["Our DFT code, r²SCAN single point, 2 runs (12 atoms): 20 s (36 k-points) and 36 s (144 k-points) on 4 vCPUs (AMD EPYC).", "Our DFT code, r²SCAN single point with band energies (12 atoms, 36 k-points, bands at 61 k-points): 8 s on 16 vCPUs (AMD EPYC).", "Our DFT code, r²SCAN single point with band energies (12 atoms, 36 k-points, bands at 5 k-points): 16 s on 4 vCPUs (AMD EPYC).", "Our DFT code, HSE06 single point with band energies (12 atoms, 36 k-points, bands at 3 k-points): 1.9 min on 16 vCPUs (Intel Xeon).", "Our DFT code, r²SCAN single point with band energies (12 atoms, 60 k-points, bands at 4 k-points): 12 s on 4 vCPUs (Intel Xeon).", "Our DFT code, r²SCAN DFPT Γ-point phonons, permittivity and Born charges with their ground state (12 atoms, 60 k-points, further k-points of its own for the field's response): 95 s on 16 vCPUs (Intel Xeon).", "pydefect, finite-size charge corrections, 12 runs: 2 s each on 4 vCPUs (Intel Xeon), summing to 24 s.", "Its runs, timed or not, include those on the perfect crystal, and the semilocal search for the defect's structures."]}}